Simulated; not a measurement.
{"formula": "Ca3Ag2Zn", "space_group": "Cmmm", "property": "electric field gradients and quadrupole couplings", "method": {"name": "r²SCAN", "program": "dft", "known_error": "In our tests on 74 crystals, 83 quadrupole couplings of various elements lay typically 10% from the measured ones, and within 25% four times in five, though small ones can be far off."}, "notes": ["The gradients are for atoms at rest. Vzz is the tensor's principal value of largest size. A coupling is the size of eQVzz/h, for the isotope's tabulated quadrupole moment Q (Stone, IAEA, INDC(NDS)-0833, 2021). A site's number counts its element's sites in the structure's order."], "caution": "Some of these results are doubtful; see the notes after them.", "structure": {"cell": {"a": 5.198, "b": 15.623, "c": 3.665}, "sites": [["Ca", "2a", 0, 0, 0], ["Ca", "4i", 0, 0.3343, 0], ["Ag", "4j", 0, 0.1662, 0.5], ["Zn", "2c", 0.5, 0, 0.5]], "relaxed_in": "r²SCAN", "starting_structure": "a calculated one from the Alexandria database"}, "values": {"sites": {"Ca1": {"Vzz_1e21_V_per_m2": null}, "Ca2": {"Vzz_1e21_V_per_m2": 0.05, "asymmetry": 0.86, "isotope": "43Ca", "quadrupole_coupling_size_MHz": 0.047, "highest_NQR_line_MHz": 0.009}, "Ag": {"Vzz_1e21_V_per_m2": 1.57, "asymmetry": 0.24}, "Zn": {"Vzz_1e21_V_per_m2": -0.37, "asymmetry": 0.58, "Vzz_axis": "along c", "isotope": "67Zn", "quadrupole_coupling_size_MHz": 1.1, "highest_NQR_line_MHz": 0.312}}}, "ground_state": {"method": "r²SCAN", "program": "dft", "energy_above_hull_meV_per_atom": 40, "magnetic_order": "none"}, "notes_on_the_results": {"notes": ["In 10²¹ V/m², Vzz comes out as +0.09 (asymmetry 0.10) at Ca1. That isn't given as a value, since it changes much with the k-points.", "At Zn, a coarser mesh of k-points changes the gradient by 17%.", "At Ca2 and Ag, a coarser mesh of k-points may change the gradient by up to a quarter, or by 0.04 × 10²¹ V/m² where it is small.", "Where the asymmetry is near 1, Vzz's sign and axis say little."]}, "run_times": {"this_property": ["r²SCAN single point with electric field gradients (6 atoms, 2,688 k-points): 12 s on 16 vCPUs (AMD EPYC).", "r²SCAN single point with electric field gradients (6 atoms, 1,152 k-points): 27 s on 4 vCPUs (AMD EPYC).", "Together these used 5.0 vCPU-minutes."]}}